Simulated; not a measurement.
{"film": "amorphous In–Mg oxide (In:Mg = 5:1)", "defect": "one H in an oxygen vacancy", "series": "Single H atoms in oxygen vacancies in amorphous In–Mg oxide (In:Mg = 5:1), from site to site", "method": "Plane-wave PAW DFT in our DFT code, at the one k-point (¼, ¼, ¼) and at the film's own fixed lattice. r²SCAN found the structures, with the middle of a smooth cutoff at 330 eV in the searches and then at 540 eV. HSE06, DD-PBE0 and HISS are single points at those structures, at 510 eV. DD-PBE0 has 1/ε∞ = 0.254 of exact exchange, by the film's calculated ε∞, and HISS is a double range-separated hybrid. An even number of electrons was relaxed without spin, and then tested for a lower magnetic state in r²SCAN, but in the hybrids only at saddles with a narrow gap. \"HSE06, relaxed\" is no single point, but has each structure converged again in HSE06. At each charge DFT relaxed starting structures about the site, and for a full shell that stayed there a learned potential proposed more. The lowest form at the site was taken, which needn't be the lowest in the cell. Where hops were searched, it then settled, step by step, into any lower minimum that it reaches with its electrons kept, either over less than 0.2 eV or, if that minimum is no hop away, by a way no higher than its lowest hop. Values are for the settled form unless they say otherwise. Only forms with the H on metal were searched, and a hydroxyl beside trapped electrons may lie lower, as one did by 1.1 eV in r²SCAN in a cell of amorphous SnO₂. Further electrons count as the defect's if a metal within 4.2 Å of the H has a good share of them, so their trap may be a new bond beside it. Some starts at −1 moved metals, an O or the H by 1 to 3 Å to make room for one, and how fast such a form arises is unknown. The learned potential followed up only the first round of those starts, and only where that gave a new or lower form. A formation energy has the Fermi level at the conduction edge, counts O from ½O₂ and H from ½H₂ at rest, and has Kumagai and Oba's correction for a charge's images. A level (q/q′) is the Fermi level at which those charges tie. Levels are counted from the same method's conduction edge in the perfect cell, with its atoms at rest, so a negative one is in the gap and a positive one in the band. That edge is at Γ, from a 2×2×2 mesh. Electrons that spread over more than a quarter of the atoms are the band's, and give no value. Atoms' shares and charges, lengths and harmonic wavenumbers are r²SCAN's. A free energy adds the ideal gas and three modes for each atom that comes or goes, and no other change in the film's vibrations or edges. To see whether the glass itself had relaxed, each full shell's form was undone, with any missing O put back in the best of up to 25 holes. A form one hop away wasn't, and may include such a gain. It's the end of one of the lowest few hops, and others may end lower. A metal counts as bonded to O and to H within 2.65 and 2.45 Å for In and 2.65 and 2.45 Å for Mg. A bond to O is broken or made if it passes that by 0.15 Å on both sides. Coordinates are in Å from the O, the vacant site, the H or the middle of two H.", "film's_making": "The film is modelled by 6 cubic and periodic cells of 145 atoms, with no surface and no hydrogen of their own. They're fully oxidised (In at +3, Mg at +2), so no cation dopes them, and they have no carriers. A learned potential cooled each from a melt, at 30 K/ps from 1,900 to 700 K, at no pressure. Its cations began mixed at random, and cells so small can't show whether they would separate. 2 more of this film's cells were dropped for beginning to crystallise. r²SCAN relaxed the cells to zero pressure, though a cube keeps a shear stress, mostly of 1 to 2 GPa, and aged them: it put a vacancy (neutral, and +2) or a proton at each O, or a hydride beside each metal atom, relaxed, undid that and relaxed again, and kept forms that were over 0.04 eV lower with no O–O or metal–metal bond. A wider search can still find lower ones. A sputtered or ALD film isn't made so, and its structure may differ.", "known_errors": "A random sample of defects was repeated, across some tens of amorphous oxides of In or Sn with various other cations. At the same structures, 34 r²SCAN levels differed in VASP by 0.03 eV, and 70 formation energies by 0.05 (root mean squares; 2 and 4% of the gap). From each method's conduction edge, 136 levels lay on average 0.53 eV higher in r²SCAN than in the RPA with G₀W₀'s edge, and 0.38 higher in HSE06 (20 and 14% of G₀W₀'s gap). DD-PBE0's and HISS's differed from the RPA's by 2 and 4% of it (root mean squares), though their gaps are 19 and 23% wider. None of those was a one-electron level, or that of a hydroxyl's own search. The following tests are of the same methods in amorphous In–Ga–Zn oxides, and not in this film. At 34 sites r²SCAN's search was repeated with twice the effort and another seed. Of their 60 forms, 49 kept their energy within 0.05 eV. Seven came out lower, by up to 0.4 eV (about 30% of r²SCAN's gap), and four higher, by up to 0.75. Forms in five compositions were relaxed again in cells eight times as large, in r²SCAN at the lower cutoff and with no new search. Some bare vacancies then gave their electrons to the band, and fell by 0.4 to 1.5 eV (30% of r²SCAN's gap or more), so the small cell can hold forms that a film wouldn't. They were all three neutral ones whose filled level lay within 0.3 eV of the conduction edge, three of 13 from there to 0.7, and seven of nine at +1 within 0.6, but none of 13 deeper forms. With electrons kept at the defect, 39 levels moved by 0.05 eV (root mean square; 4% of that gap), and 81 formation energies by 0.06, but 20 others, in which more than five atoms move over 0.5 Å, by 0.18 (15%). Those tests were made before starts that rearrange the film were added at −1. With about twice the starts, that form's energy then stayed within 0.05 eV at 11 of 16 sites, fell at two, by up to 0.7 eV (about half of r²SCAN's gap), and rose at three, by up to 0.5. In cells eight times as large, 20 forms with two electrons trapped beside one H were relaxed again too. Five of the nine whose filled level lay over r²SCAN's conduction edge or within 0.3 eV of it gave them to the band, but none of 11 deeper ones. With their electrons kept, their levels moved by 0.05 eV (root mean square; 3% of r²SCAN's gap).", "lab_check": "Nothing that this method gives for defects in this film has been checked against measurements. Against six measured amorphous oxides with Sn or Mg, HSE06's gaps were on average 31% too narrow, and HISS's and DD-PBE0's 12 and 15% off (root mean squares). What follows is of the same method in oxides of In, Ga and Zn alone. We found no measured thermodynamic level or formation energy of this defect in an amorphous film, so those and their trends with composition are unchecked. In crystalline ZnO, r²SCAN makes H on an O site a shallow donor, as is observed. Five of hydrogen's harmonic wavenumbers in crystalline ZnO and In₂O₃ were 5.3% from measured ones in r²SCAN (root mean square, with the stretches' anharmonicity taken out), which just misses our bar of 5%. This defect's two were 8% low and 5% high. HSE06's gap of amorphous InGaZnO₄ is 21% under measured ones, and DD-PBE0's and HISS's are 8 to 9% over.", "cell": {"atoms": "In50 Mg10 O85", "side_Å": 12.34, "film's_density_g/cm³": 6.47}, "site": "cell 4, site 100 (In3), an O that was chosen at random, apart from its cell's others", "that_O_in_the_perfect_film": {"its_metals_(and_how_many_O_each_has)": "In at 2.09 Å (5 O), In at 2.13 Å (5 O), In at 2.16 Å (5 O)", "Bader_charge_e": -1.27, "electron's_potential_energy_over_the_mean_at_O_eV": -0.16, "atoms_within_3.5_Å_xyz": "O 0.00 0.00 0.00; In -1.96 0.47 -0.56; In 1.39 0.17 1.61; In 1.24 -0.23 -1.75; O 2.60 0.71 -0.21; O -2.53 -0.31 1.37; O 1.41 -2.56 -0.38; O -1.43 2.58 -0.41; O 0.35 1.35 -2.97; O 0.12 -1.70 -2.84; O 1.07 2.06 2.44; In 0.08 3.26 1.08; In -0.06 -3.35 0.99"}, "cell's_gap_eV": {"r²SCAN": 1.35, "HSE06": 2.25, "DD-PBE0": 2.98, "HISS": 3.13, "HSE06, relaxed": 2.3}, "calculated_static_permittivity_in_the_correction": 14.6, "charges": [{"charge": "+1", "starting_structures": "29", "hydrogen_is": "H on metal", "hydrogen": [{"nearest_O_Å": 2.678, "its_metals": "In at 1.84 Å (4 O), In at 2.09 Å (4 O)", "Bader_charge_e": -0.45}], "from_the_chosen_site_Å": 0.53, "film's_change": {"furthest_move": "O by 1.12 Å", "move_over_0.5_Å": "1 O", "bonds_broken": "1 In–O and 1 Mg–O", "bonds_made": "2 In–O"}, "atoms_within_3.5_Å_xyz": "H 0.00 0.00 0.00; In -1.80 0.28 -0.25; In 1.52 -0.32 -1.40; O -1.25 2.37 -0.01; In 1.66 -0.27 2.08; O 1.49 -2.08 0.91; O 2.68 0.49 0.23; O 0.38 -1.94 -2.03; O -2.22 -0.53 1.74; O 0.60 1.17 -2.62; O -2.49 -0.87 -1.88; In 0.29 2.99 1.50; O 1.26 1.69 2.77", "H's_wavenumbers_cm⁻¹": [1434, 710, 642], "formation_energy_eV": {"r²SCAN": 2.8, "HSE06": 2.7, "DD-PBE0": 3.03, "HISS": 3.3, "HSE06, relaxed": 2.73}, "of_which_the_images'_correction_in_r²SCAN_eV": 0.1, "a_lower_form_one_hop_away": {"hop": "from H on metal to a hydroxyl", "barrier_in_r²SCAN_eV": 0.99, "formation_energy_eV": {"r²SCAN": 2.66, "HSE06": 2.54, "DD-PBE0": 2.89, "HISS": 3.38, "HSE06, relaxed": 2.57}}, "to_add_for_a_free_energy_eV": {"for its O, against 0.2 bar of O₂": {"100 °C": -0.37}, "for its H, against 0.05 bar of H₂": {"100 °C": 0.29}, "note": "Those two gases can't be in equilibrium together. In H₂, water sets a far lower potential for O, which wasn't calculated."}}, {"charge": "0", "starting_structures": "7, of which 2 gave electrons to the conduction band", "hydrogen_is": "H on metal", "hydrogen": [{"nearest_O_Å": 2.81, "its_metals": "In at 1.82 Å (4 O), In at 1.97 Å (4 O)", "Bader_charge_e": -0.45}], "trapped_electrons": {"of_the_highest_filled_level": "In with 4 O has 27% (and gains 0.45 e)"}, "from_the_chosen_site_Å": 0.68, "film's_change": {"furthest_move": "O by 0.22 Å"}, "trapped_electrons'_Kohn–Sham_level_eV": {"r²SCAN": 0.22, "HSE06": -0.14, "DD-PBE0": -0.8, "HISS": -0.59, "HSE06, relaxed": -0.23}, "formation_energy_eV": {"r²SCAN": 3.59, "HSE06": 3.43, "DD-PBE0": 3.46, "HISS": 3.79, "HSE06, relaxed": 3.44}}, {"charge": "−1", "starting_structures": "75, of which 13 gave electrons to the conduction band, 2 went to another place or bonding and 3 trapped their charge elsewhere in the film", "hydrogen_is": "H on metal", "hydrogen": [{"nearest_O_Å": 2.817, "its_metals": "In at 1.83 Å (4 O), In at 1.98 Å (4 O)", "Bader_charge_e": -0.45}], "trapped_electrons": {"of_the_highest_filled_level": "In with 4 O has 21% (and gains 0.65 e), In with 4 O has 14% (and gains 0.50 e)", "closest_of_those_metals": "In–In at 2.89 Å, against 3.40 in the perfect film"}, "from_the_chosen_site_Å": 0.68, "film's_change": {"furthest_move": "O by 1.67 Å", "move_over_0.5_Å": "1 O", "bonds_broken": "2 In–O", "bonds_made": "3 In–O"}, "atoms_within_3.5_Å_xyz": "H 0.00 0.00 0.00; In -1.75 0.54 -0.08; In 1.56 -0.16 -1.20; O 0.41 -1.63 -2.26; O -1.16 2.59 0.15; O 2.77 0.73 0.42; O -2.17 -0.24 1.91; O 0.77 1.44 -2.44; O 1.66 -2.42 0.27; O -2.44 -0.60 -1.72; In 1.76 0.55 2.54; In -1.51 -2.44 -1.83; O -1.45 -3.07 0.27", "H's_wavenumbers_cm⁻¹": [1515, 791, 611], "trapped_electrons'_Kohn–Sham_level_eV": {"r²SCAN": -0.59, "HSE06": -1.17, "DD-PBE0": -1.86, "HISS": -1.77, "HSE06, relaxed": -1.23}, "formation_energy_eV": {"r²SCAN": 3.98, "HSE06": 3.66, "DD-PBE0": 3.36, "HISS": 3.67, "HSE06, relaxed": 3.59}, "of_which_the_images'_correction_in_r²SCAN_eV": 0.1, "to_add_for_a_free_energy_eV": {"for its O, against 0.2 bar of O₂": {"100 °C": -0.37}, "for its H, against 0.05 bar of H₂": {"100 °C": 0.3}, "note": "Those two gases can't be in equilibrium together. In H₂, water sets a far lower potential for O, which wasn't calculated."}}], "level_(+1/−1)_from_the_conduction_edge_eV": {"r²SCAN": 0.59, "HSE06": 0.48, "DD-PBE0": 0.16, "HISS": 0.18, "HSE06, relaxed": 0.43}, "that_level_with_the_lower_forms_one_hop_away_eV": {"r²SCAN": 0.66, "HSE06": 0.56, "DD-PBE0": 0.23, "HISS": 0.14, "HSE06, relaxed": 0.51}, "stable_charge_at_the_conduction_edge,_before_any_hop": {"r²SCAN": "+1", "HSE06": "+1", "DD-PBE0": "+1", "HISS": "+1", "HSE06, relaxed": "+1"}, "those_methods_agree_on_it": true, "formation_energy_of_this_site's_vacancy_with_no_H,_before_any_settling_elsewhere,_by_charge_eV": {"+2": {"r²SCAN": 2.88, "HSE06": 2.94, "DD-PBE0": 3.6, "HISS": 4.04, "HSE06, relaxed": 3.02}, "0": {"r²SCAN": 3.38, "HSE06": 3.15, "DD-PBE0": 3.19, "HISS": 3.68, "HSE06, relaxed": 3.14}}, "energy_of_filling_it_from_H₂,_for_each_H,_with_electrons_at_the_conduction_edge_eV": {"from charge 0 to +1": {"r²SCAN": -0.58, "HSE06": -0.45, "DD-PBE0": -0.16, "HISS": -0.38, "HSE06, relaxed": -0.41}, "from charge +2 to +1": {"r²SCAN": -0.08, "HSE06": -0.24, "DD-PBE0": -0.57, "HISS": -0.74, "HSE06, relaxed": -0.29}}, "notes": ["At charge 0, in r²SCAN, HSE06, HISS and relaxed HSE06, the highest filled level lies over the conduction edge or within 0.6 eV of it, so in a larger cell the band may take its electrons."], "note_on_the_runs": "A run of rough relaxations has up to four, with the time of all and the steps of the longest.", "run_times": ["rough r²SCAN relaxations of a search, in our DFT code, 44 runs (145 atoms): 94 to 2,343 s each on 4 vCPUs (AMD EPYC, Intel Xeon).", "relaxations with a learned potential, and not DFT, 3 runs (145 atoms): 6 to 8 s each on one shared H100.", "r²SCAN relaxation and single point, in our DFT code, 4 runs (145 atoms): 187 to 872 s each on 8 vCPUs (AMD EPYC, Intel Xeon).", "single points in HSE06, DD-PBE0, HISS, with the search for lower states, in our DFT code, 4 runs (145 atoms): 35 to 130 s each on one H100.", "HSE06 relaxation and single point, in our DFT code, 4 runs (145 atoms): 23 to 53 s each on one H100.", "r²SCAN force constants by finite differences, in our DFT code, 3 runs (145 atoms): 193 to 453 s each on 8 vCPUs (AMD EPYC, Intel Xeon).", "the molecule O₂ in each method, in our DFT code (2 atoms): 59 s on one H200.", "the molecule H₂ in each method, in our DFT code (2 atoms): 42 s on one H200.", "single points in r²SCAN, HSE06, DD-PBE0, HISS, with the search for lower states, in our DFT code (145 atoms): 4,831 s on 32 vCPUs (Intel Xeon).", "single points in HSE06, with the search for lower states, in our DFT code (145 atoms): 760 s on 32 vCPUs (AMD EPYC)."]}